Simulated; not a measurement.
{"formula": "Cs4Au3As", "space_group": "Pmm2", "property": "orbital make-up of the electronic states", "method": {"name": "r²SCAN, with Löwdin's projections of the states", "program": "our DFT code", "known_error": "In our tests on 61 crystals, our DFT code and VASP agreed within 0.05 eV on a centre and 1 point on a share nine times in ten, but another choice of orbitals often changes a share by 10 to 60% of itself, and typically moves a centre by 0.1 eV, or by 0.3 for an early metal's d and 0.7 for a metal's p."}, "notes": ["Our DFT code projects the states on free atoms' orbitals, made orthogonal by Löwdin's method, and our own script averages over energy, so counts and shares are approximate.", "A shell's centre is the mean energy of the middle 80% of its filled states, over all its element's atoms, and its marks are the means around their 10% and 90% points. Its count includes its share of the bonds, so a formally empty shell has one too.", "Energies are from the Fermi level, and states are counted down to −12 eV, or −17 for Cs 5p, As 4s and As 4p. A shell may have gaps between its marks, so its centre is a mean and needn't be a level. Weight in a distant band can pull a mark far out, and the centre too.", "Densities of states are of both spins, and are converged to about 5%, except beside narrow peaks and in dips. Those at the Fermi level are averaged over about 0.1 eV, so beside a steep edge they take in its tail.", "The empty d shell of Cs isn't projected on, though those of Ca, Sr and Ba are. So the other atoms' figures take in part of that weight, and can read up to about a fifth higher than they would beside one of those three.", "The rest of the states lies in shells that aren't named, such as most elements' outer s, or in no orbital, as between the atoms. Most metals' empty p shells aren't projected on, so their neighbours' counts and shares take in part of that weight.", "These states are calculated without spin–orbit coupling, which would split Au 5d and Cs 5p."], "caution": "The crystal's structure or ground state is in some doubt; see the notes after the results.", "structure": {"cell": {"a": 4.736, "b": 5.429, "c": 12.596}, "sites": [["Cs", "1a", 0, 0, 0], ["Cs", "1b", 0, 0.5, 0.497], ["Cs", "1c", 0.5, 0, 0.7079], ["Cs", "1d", 0.5, 0.5, 0.2055], ["Au", "1a", 0, 0, 0.2916], ["Au", "1b", 0, 0.5, 0.8242], ["Au", "1c", 0.5, 0, 0.4162], ["As", "1d", 0.5, 0.5, 0.8894]], "relaxed_in": "r²SCAN", "starting_structure": "a calculated one from the Alexandria database"}, "values": {"filled_shells": {"Cs 5p": {"electrons_per_atom": 6.0, "centre_eV": -10.01, "lower_mark_eV": -10.5, "upper_mark_eV": -9.5}, "Au 5d": {"electrons_per_atom": 9.9, "centre_eV": -3.74, "lower_mark_eV": -4.6, "upper_mark_eV": -2.7}, "As 4s": {"electrons_per_atom": 1.8, "centre_eV": -10.19, "lower_mark_eV": -11.0, "upper_mark_eV": -5.9}, "As 4p": {"electrons_per_atom": 4.4, "centre_eV": -1.63, "lower_mark_eV": -5.1, "upper_mark_eV": -0.3}}, "states_at_the_fermi_level_per_eV_per_atom": 0.11, "mean_states_per_eV_per_atom_in_ranges_from_the_fermi_level": {"−1.5 to 0 eV": 0.47, "−0.3 to 0 eV": 0.26, "0 to 0.3 eV": 0.052, "0 to 1.5 eV": 0.28}, "shares_at_the_fermi_level_percent": {"As 4p": 71, "Au 5d": 11, "the rest": 18}, "states_at_the_fermi_level_per_eV_per_atom_of_its_element": {"Au 5d": 0.032, "As 4s": 0.0, "As 4p": 0.61}}, "ground_state": {"method": "r²SCAN", "program": "our DFT code", "energy_above_hull_meV_per_atom": 58, "magnetic_order": "none"}, "notes_on_the_results": {"notes": ["Within 1.5 eV of the Fermi level the density of states, per eV and atom and averaged over about 0.1 eV, is highest (0.87) at −0.95 eV. It stays above half of that from −1.38 to −0.58 eV. Within 1.5 eV of the Fermi level it is lowest (0.059) at +0.15 eV.", "The remaining notes are on the crystal's structure and ground state.", "The ground state's bands, in r²SCAN, touch or overlap only slightly, and that functional can close a real gap.", "Spin–orbit coupling takes the ground state's density of states at the Fermi level from 0.11 to 0.19 per eV per atom."]}, "run_times": {"this_property": ["Our DFT code, r²SCAN single point with density of states (8 atoms, 168 k-points, 1,008-point k-mesh for the density of states): 86 s on 16 vCPUs (Intel Xeon)."]}}